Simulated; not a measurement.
{"formula": "LaAuGe3", "space_group": "Cmcm", "property": "orbital make-up of the electronic states", "method": {"name": "r²SCAN, with Löwdin's projections of the states", "program": "our DFT code", "known_error": "In our tests on 61 crystals, our DFT code and VASP agreed within 0.05 eV on a centre and 1 point on a share nine times in ten, but another choice of orbitals often changes a share by 10 to 60% of itself, and typically moves a centre by 0.1 eV, or by 0.3 for an early metal's d and 0.7 for a metal's p."}, "notes": ["Our DFT code projects the states on free atoms' orbitals, made orthogonal by Löwdin's method, and our own script averages over energy, so counts and shares are approximate.", "A shell's centre is the mean energy of the middle 80% of its filled states, over all its element's atoms, and its marks are the means around their 10% and 90% points. Its count includes its share of the bonds, so a formally empty shell has one too.", "Energies are from the Fermi level, and states are counted down to −12 eV, or −17 for La 5d, Ge 4s and Ge 4p. A shell may have gaps between its marks, so its centre is a mean and needn't be a level. Weight in a distant band can pull a mark far out, and the centre too.", "Densities of states are of both spins, and are converged to about 5%, except beside narrow peaks and in dips. Those at the Fermi level are averaged over about 0.1 eV, so beside a steep edge they take in its tail.", "The rest of the states lies in shells that aren't named, such as most elements' outer s, or in no orbital, as between the atoms. Most metals' empty p shells aren't projected on, so their neighbours' counts and shares take in part of that weight.", "The d shell of La is wide enough to take in part of the neighbours' states, so its weight in the filled states and at the Fermi level can be too high.", "The f shell of La is empty in the free atom, so its count is mixed in from other states, and its weight in the filled states and at the Fermi level depends much on the projection.", "These states are calculated without spin–orbit coupling, which would split Au 5d."], "structure": {"cell": {"a": 6.693, "b": 9.594, "c": 6.661}, "sites": [["La", "4c", 0, 0.2471, 0.25], ["Au", "4c", 0, 0.6293, 0.25], ["Ge", "4c", 0, 0.8909, 0.25], ["Ge", "8e", 0.2587, 0, 0]], "relaxed_in": "r²SCAN", "starting_structure": "a calculated one from the Alexandria database"}, "values": {"filled_shells": {"La 5d": {"electrons_per_atom": 2.0, "centre_eV": -3.13, "lower_mark_eV": -9.1, "upper_mark_eV": -0.5}, "La 4f": {"electrons_per_atom": 0.2, "centre_eV": -1.55, "lower_mark_eV": -5.7, "upper_mark_eV": -0.2}, "Au 5d": {"electrons_per_atom": 9.5, "centre_eV": -5.58, "lower_mark_eV": -6.8, "upper_mark_eV": -3.9}, "Ge 4s": {"electrons_per_atom": 1.5, "centre_eV": -8.61, "lower_mark_eV": -11.8, "upper_mark_eV": -2.7}, "Ge 4p": {"electrons_per_atom": 2.7, "centre_eV": -3.69, "lower_mark_eV": -8.4, "upper_mark_eV": -0.8}}, "states_at_the_fermi_level_per_eV_per_atom": 0.37, "mean_states_per_eV_per_atom_in_ranges_from_the_fermi_level": {"−1.5 to 0 eV": 0.39, "−0.3 to 0 eV": 0.45, "0 to 0.3 eV": 0.37, "0 to 1.5 eV": 0.64}, "shares_at_the_fermi_level_percent": {"Ge 4p": 47, "La 5d": 22, "Ge 4s": 11, "La 4f": 7, "Au 5d": 6, "the rest": 7}, "states_at_the_fermi_level_per_eV_per_atom_of_its_element": {"La 5d": 0.4, "La 4f": 0.13, "Au 5d": 0.11, "Ge 4s": 0.069, "Ge 4p": 0.29}}, "ground_state": {"method": "r²SCAN", "program": "our DFT code", "energy_above_hull_meV_per_atom": 119, "magnetic_order": "none"}, "notes_on_the_results": {"notes": ["Within 1.5 eV of the Fermi level the density of states, per eV and atom and averaged over about 0.1 eV, is highest (2.60) at the upper end of that range. Within 1.5 eV of the Fermi level it is lowest (0.28) at −0.85 eV.", "The remaining notes are on the crystal's structure and ground state.", "The crystal's relaxation began in space group P2_1/m with 10 atoms in the primitive cell, and ended within 0.03 Å of the higher symmetry of space group Cmcm."]}, "run_times": {"this_property": ["Our DFT code, r²SCAN single point with density of states (10 atoms, 294 k-points, 1,440-point k-mesh for the density of states): 27 s on 16 vCPUs (AMD EPYC)."]}}